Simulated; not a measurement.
{"formula": "BaIr2In3", "space_group": "Cmcm", "property": "orbital make-up of the electronic states", "method": {"name": "r²SCAN, with Löwdin's projections of the states", "program": "our DFT code", "known_error": "In our tests on 61 crystals, our DFT code and VASP agreed within 0.05 eV on a centre and 1 point on a share nine times in ten, but another choice of orbitals often changes a share by 10 to 60% of itself, and typically moves a centre by 0.1 eV, or by 0.3 for an early metal's d and 0.7 for a metal's p."}, "notes": ["Our DFT code projects the states on free atoms' orbitals, made orthogonal by Löwdin's method, and our own script averages over energy, so counts and shares are approximate.", "A shell's centre is the mean energy of the middle 80% of its filled states, over all its element's atoms, and its marks are the means around their 10% and 90% points. Its count includes its share of the bonds, so a formally empty shell has one too.", "Energies are from the Fermi level, and states are counted down to −12 eV, or −17 for Ba 5p, In 5s and In 5p. A shell may have gaps between its marks, so its centre is a mean and needn't be a level. Weight in a distant band can pull a mark far out, and the centre too.", "Densities of states are of both spins, and are converged to about 5%, except beside narrow peaks and in dips. Those at the Fermi level are averaged over about 0.1 eV, so beside a steep edge they take in its tail.", "The rest of the states lies in shells that aren't named, such as most elements' outer s, or in no orbital, as between the atoms. Most metals' empty p shells aren't projected on, so their neighbours' counts and shares take in part of that weight.", "The empty d shell of Ba is projected on for the shares, and not for the counts.", "The d shell of Ba is wide enough to take in part of the neighbours' states, so its weight at the Fermi level can be too high.", "These states are calculated without spin–orbit coupling, which would split Ba 5p, In 5p and Ir 5d."], "structure": {"cell": {"a": 11.135, "b": 8.557, "c": 5.936}, "sites": [["Ba", "4c", 0, 0.1483, 0.25], ["Ir", "8e", 0.2992, 0, 0], ["In", "4c", 0, 0.5501, 0.25], ["In", "8g", 0.196, 0.7778, 0.25]], "relaxed_in": "r²SCAN", "starting_structure": "a calculated one from the Alexandria database"}, "values": {"filled_shells": {"Ba 5p": {"electrons_per_atom": 5.9, "centre_eV": -14.02, "lower_mark_eV": -14.4, "upper_mark_eV": -13.6}, "Ir 5d": {"electrons_per_atom": 8.2, "centre_eV": -2.33, "lower_mark_eV": -4.2, "upper_mark_eV": -0.8}, "In 5s": {"electrons_per_atom": 1.2, "centre_eV": -6.15, "lower_mark_eV": -8.6, "upper_mark_eV": -2.5}, "In 5p": {"electrons_per_atom": 2.3, "centre_eV": -3.22, "lower_mark_eV": -7.6, "upper_mark_eV": -0.6}}, "states_at_the_fermi_level_per_eV_per_atom": 0.45, "mean_states_per_eV_per_atom_in_ranges_from_the_fermi_level": {"−1.5 to 0 eV": 0.68, "−0.3 to 0 eV": 0.44, "0 to 0.3 eV": 0.47, "0 to 1.5 eV": 0.41}, "shares_at_the_fermi_level_percent": {"Ir 5d": 39, "In 5p": 31, "Ba 5d": 18, "In 5s": 3, "the rest": 8}, "states_at_the_fermi_level_per_eV_per_atom_of_its_element": {"Ba 5d": 0.5, "Ir 5d": 0.53, "In 5s": 0.029, "In 5p": 0.28}}, "ground_state": {"method": "r²SCAN", "program": "our DFT code", "energy_above_hull_meV_per_atom": 5, "magnetic_order": "none"}, "notes_on_the_results": {"notes": ["Within 1.5 eV of the Fermi level the density of states, per eV and atom and averaged over about 0.1 eV, is highest (1.10) at −1.00 eV. Within 1.5 eV of the Fermi level it is lowest (0.31) at +1.05 eV."]}, "run_times": {"this_property": ["Our DFT code, r²SCAN single point with density of states, 2 runs (12 atoms, 6×6×6 k-mesh, 1,100-point k-mesh for the density of states): 38 to 42 s each on 16 vCPUs (AMD EPYC).", "Of these, the runs added for the analysis of the shells (methods run: r²SCAN) used 11 vCPU-minutes.", "Of these, the runs added for the analysis of the Fermi level (methods run: r²SCAN) used 10 vCPU-minutes.", "A calculation may also rest on runs that weren't added for it."]}}